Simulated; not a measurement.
{"formula": "MoTe2", "space_group": "P6_3/mmc", "property": "a dopant's or impurity's charge states, levels and formation energy", "of": {"defect": "Sc on Mo's site"}, "series": ["Guests on Mo's site in MoTe2 (P6_3/mmc)", "Sc on Mo's site in different crystals"], "results": {"r²SCAN+rVV10": {"method": {"name": "r²SCAN+rVV10 supercell at one k-point, searched from several starting structures in PBEsol, corrected for its size, and set against HSE06's band edges, with the energies of the states that are stable or nearly so from a larger supercell of 114 atoms at four k-points", "program": "VASP 6.6.1 for the supercells and the alignment of the band edges, and our DFT code for the host's permittivities, gap in HSE06 and competing phases, with our own scripts for the search, the relaxations and the size correction", "known_error": "As it's run here, 23 levels of single acceptors were 0.20 eV from measured ones on average, or 48% of their mean depth, and mostly too deep. It gave no value for 1 more, which may be the harder ones. The tests of the method as it's run here weren't blind: the calculation, and our rules for which values count, were refined after results on those cases had been seen, though nothing was fitted to them. With earlier builds and no larger supercell, a blind test missed our pass mark on 15 acceptors, whose depths were 0.20 eV from measured ones on average (75% of the mean depth), and mostly too large. Formation energies were checked only for 8 interstitial 3d metals in Si, and were 0.43 eV (16%) from measured ones on average, and mostly too low.", "formation_energies": "They are VASP's, all lowered by 0.04 eV, which is our DFT code's difference from it on single points at a charge of −1, each with its own elements. That is because VASP's PAW files here are lighter."}, "values": {"host_band_gap_in_HSE06_eV": 1.19, "stable_charges": [0, -1, -2, -3], "transition_levels": [{"charges": "0/-1", "above_valence_band_eV": 0.48, "below_conduction_band_eV": 0.71}, {"charges": "-1/-2", "above_valence_band_eV": 0.76, "below_conduction_band_eV": 0.43}, {"charges": "-2/-3", "above_valence_band_eV": 1.01, "below_conduction_band_eV": 0.18}], "formation_energy_with_fermi_level_at_valence_band_top_eV": {"0": 1.87, "-1": 2.35, "-2": 3.1, "-3": 4.11}, "formation_energy_with_fermi_level_in_mid_gap_eV": 1.75, "growth_for_these_energies": {"favours_the_defect": "most", "chemical_potentials_from_elements_at_0_K_eV": {"Sc": -3.61, "Mo": -0.92}, "in_equilibrium_with": ["elemental Te", "solid Sc₂Te₃ from the Materials Project"]}, "unpaired_electrons": {"0": null, "-1": 2, "-2": 1, "-3": 0}, "capture_of_a_carrier": {"check_of_the_relaxation_energy": {"method": "r²SCAN+rVV10 in VASP, on its own structures, corrected for each cell's size", "in_the_first_supercell_at_one_k_point_eV": 0.03, "in_114_atoms_with_four_k_points_eV": 0.06}, "charge_before": 0, "captures": "electron", "zero_phonon_line_eV": 0.71, "relaxation_energy_eV": 0.03, "mean_phonon_energy_meV": null, "huang_rhys_factor": null, "classical_barrier_to_nonradiative_capture_eV": null, "emission_peak_if_radiative_eV": 0.68, "emission_width_at_300_K_eV": 0.09}}, "bader_charges": {"method": "Bader's partition of r²SCAN+rVV10's density in our DFT code, on VASP's structures and spins, in units of e. They are usually much smaller than formal charges.", "by_the_cell's_charge": {"0": {"guest": 1.53, "atom_that_it_replaces": 0.68, "nearest_neighbours": [{"element": "Te", "count": 6, "mean_charge": -0.52, "in_the_perfect_crystal": -0.34}]}, "−1": {"guest": 1.52, "atom_that_it_replaces": 0.68, "nearest_neighbours": [{"element": "Te", "count": 6, "mean_charge": -0.55, "in_the_perfect_crystal": -0.34}]}, "−2": {"guest": 1.51, "atom_that_it_replaces": 0.68, "nearest_neighbours": [{"element": "Te", "count": 6, "mean_charge": -0.58, "in_the_perfect_crystal": -0.34}]}, "−3": {"guest": 1.49, "atom_that_it_replaces": 0.68, "nearest_neighbours": [{"element": "Te", "count": 6, "mean_charge": -0.61, "in_the_perfect_crystal": -0.34}]}}}, "second_code": {"method": "Our DFT code repeated the stable states in r²SCAN+rVV10 as single points on VASP's structures and spins, with its own PAW files and its own energies of the elements. It then searched each for a lower electronic state, with the spin free and the atoms held. The structures, the band edges, any change in a larger supercell and any hydrogen-like estimate are taken from the first calculation, so those aren't checked.", "levels_above_valence_band": {"(0/−1)": {"VASP_eV": 0.48, "dft_eV": 0.49, "difference_as_percent_of_the_gap": 0.8}, "(−1/−2)": {"VASP_eV": 0.76, "dft_eV": 0.76, "difference_as_percent_of_the_gap": 0.4}, "(−2/−3)": {"VASP_eV": 1.01, "dft_eV": 1.02, "difference_as_percent_of_the_gap": 1.2}}, "formation_energy_from_the_elements_in_mid_gap": {"VASP_eV": -0.9, "dft_eV": -0.94, "difference_as_percent": -4.1}, "search_by_charge": {"0": "It found no state more than 0.05 eV lower.", "−1": "It found no state more than 0.05 eV lower.", "−2": "It found no state more than 0.05 eV lower.", "−3": "It found no state more than 0.05 eV lower."}}, "g0w0": {"method": "Our DFT code ran G₀W₀ from r²SCAN, without spin–orbit coupling, on the host's own cell, with a k-mesh of 5×5×2, and on the defect's closed shells, with the supercell's 54 sites and one k-point. A closed shell's quasiparticle gives the level with the atoms held, and our own code corrects that for the cell's size, taking its charge as a point. It also adds the change that treating the layers as dielectric slabs makes to r²SCAN+rVV10's level in that cell. VASP's energy of the relaxation that follows is added where an electron leaves, and subtracted where one arrives. A level that takes several electrons at once is the mean of its steps. These levels weren't converged in the cell's size or checked against measurements, and a d or f level can depend strongly on the functional from which G₀W₀ starts.", "host's_gap_eV": 1.09, "levels": {"(−2/−3)": {"r²SCAN+rVV10's_level_as_percent_of_HSE06's_gap": 85, "G₀W₀'s_level_above_its_valence_band_eV": 0.95, "as_percent_of_its_gap": 87, "steps": [{"from_charge": -3, "to_charge": -2, "G₀W₀'s_level_with_the_atoms_held_eV": 0.95, "r²SCAN+rVV10's_relaxation_energy_eV": 0.05, "change_in_a_larger_supercell_eV": -0.05}]}}}}, "HSE06": {"method": {"name": "HSE06 supercell at one k-point, with the atoms relaxed from where r²SCAN+rVV10 left them after a search in PBEsol, and corrected for its size, with r²SCAN+rVV10's changes of energy in a larger supercell of 114 atoms at four k-points", "program": "Our DFT code, after the semilocal runs in VASP 6.6.1, with our own scripts for the search, the relaxations and the size correction", "known_error": "As it's run here, 22 levels of single acceptors were 0.12 eV from measured ones on average, or 29% of their mean depth. It gave no value for 2 more, which may be the harder ones. The tests of the method as it's run here weren't blind: the calculation, and our rules for which values count, were refined after results on those cases had been seen, though nothing was fitted to them."}, "values": {"host_band_gap_eV": 1.21, "stable_charges": [0, -1, -2, -3], "transition_levels": [{"charges": "0/-1", "above_valence_band_eV": 0.37, "below_conduction_band_eV": 0.84}, {"charges": "-1/-2", "above_valence_band_eV": 0.64, "below_conduction_band_eV": 0.57}, {"charges": "-2/-3", "above_valence_band_eV": 0.96, "below_conduction_band_eV": 0.24}], "capture_of_a_carrier": {"check_of_the_relaxation_energy": {"method": "r²SCAN+rVV10 in VASP, on its own structures, corrected for each cell's size", "in_the_first_supercell_at_one_k_point_eV": 0.03, "in_114_atoms_with_four_k_points_eV": 0.06}, "charge_before": 0, "captures": "electron", "zero_phonon_line_eV": 0.84, "relaxation_energy_eV": 0.03, "mean_phonon_energy_meV": null, "huang_rhys_factor": null, "classical_barrier_to_nonradiative_capture_eV": null, "emission_peak_if_radiative_eV": 0.8, "emission_width_at_300_K_eV": 0.1}}}, "DD-RSH-CAM": {"method": {"name": "DD-RSH-CAM supercell at one k-point, with the atoms relaxed from where r²SCAN+rVV10 left them after a search in PBEsol, and corrected for its size, with r²SCAN+rVV10's changes of energy in a larger supercell of 114 atoms at four k-points", "program": "Our DFT code, after the semilocal runs in VASP 6.6.1, with our own scripts for the search, the relaxations and the size correction", "known_error": "As it's run here, 20 levels of single acceptors were 0.53 eV from measured ones on average, or 122% of their mean depth, and mostly too deep. We count that as a miss. It gave no value for 4 more, which may be the harder ones. The tests of the method as it's run here weren't blind: the calculation, and our rules for which values count, were refined after results on those cases had been seen, though nothing was fitted to them."}, "values": {"host_band_gap_eV": 1.14, "stable_charges": [0, -1, -2, -3], "transition_levels": [{"charges": "0/-1", "above_valence_band_eV": 0.37, "below_conduction_band_eV": 0.77}, {"charges": "-1/-2", "above_valence_band_eV": 0.62, "below_conduction_band_eV": 0.52}, {"charges": "-2/-3", "above_valence_band_eV": 0.99, "below_conduction_band_eV": 0.15}], "capture_of_a_carrier": {"check_of_the_relaxation_energy": {"method": "r²SCAN+rVV10 in VASP, on its own structures, corrected for each cell's size", "in_the_first_supercell_at_one_k_point_eV": 0.03, "in_114_atoms_with_four_k_points_eV": 0.06}, "charge_before": 0, "captures": "electron", "zero_phonon_line_eV": 0.77, "relaxation_energy_eV": 0.03, "mean_phonon_energy_meV": null, "huang_rhys_factor": null, "classical_barrier_to_nonradiative_capture_eV": null, "emission_peak_if_radiative_eV": 0.74, "emission_width_at_300_K_eV": 0.1}}}}, "agreement": "The functionals r²SCAN+rVV10, HSE06 and DD-RSH-CAM agree that this defect can turn negative (an acceptor level), and that it is stable at a charge of 0, −1, −2 and −3. A level counts here however deep it is, and needn't dope the crystal. Of the levels that can be compared, (−1/−2) differs most: r²SCAN+rVV10, HSE06 and DD-RSH-CAM put it 64%, 53% and 54% of the way up their gaps, and differ by 11% of the gap. These results aren't independent: the hybrids start from r²SCAN+rVV10's structures and spins, or from each other's, and try no other charge, and r²SCAN+rVV10 takes HSE06's band edges.", "formation_energy_from_the_elements_in_mid_gap": {"about": "The guest comes from its element at 0 K, and any atom that it replaces returns to its own, so no compound limits their chemical potentials. The Fermi level is in the middle of HSE06's gap, and each method has its own lowest charge there. The elements have r²SCAN's structures and magnetic orders in each method, but for weak moments and moves worth under 0.05 eV, and any change that r²SCAN found in a larger supercell is added in each. Unless it's noted otherwise, the r²SCAN and rev-vdW-DF2 values are VASP's, shifted by our DFT code's difference from it on single points in r²SCAN. The HSE06 value comes from the same code and supercells as its levels, with no dispersion forces. The rev-vdW-DF2 value comes from single points in VASP on r²SCAN's structures and spins, at each charge within 0.5 eV of the lowest in r²SCAN. HSE06's and rev-vdW-DF2's formation energies haven't been checked against measurements. HSE06's value rests on elemental Mo and Sc, and a hybrid is poorly suited to a metal with partly filled d bands.", "r²SCAN+rVV10": {"program": "VASP, shifted towards our DFT code", "charge": -1, "energy_eV": -0.94}, "HSE06": {"program": "our DFT code", "charge": -1, "energy_eV": -1.02, "by_charge_with_fermi_level_at_valence_band_top_eV": {"0": -0.79, "−1": -0.42, "−2": 0.22, "−3": 1.18}}, "rev-vdW-DF2": {"program": "VASP, shifted towards our DFT code", "charge": -1, "energy_eV": -0.81}, "agreement": {"on_the_sign": "they agree", "spread_eV": 0.21, "spread_as_percent_of_the_mean_size": 23}}, "explaining_quantities": {"about": "These are for the first supercell, and the charges that came out stable, except those whose energy is only an estimate. Each functional relaxes from the last one's structure, and stops once it's predicted to gain under 8 meV more (16 in r²SCAN, after its first step), so distances may be a few hundredths of an Å off its own minimum, or still the last one's. One k-point can split bonds that should be equal, by as much as 6% for a soft centre in a narrow gap, and so a splitting of that size doesn't show a real distortion. A guest's move off its site may be false too. Orbitals are Kohn–Sham ones at the supercell's one k-point, which misses the band edges, and count from that functional's own valence-band top with no correction for the cell's charge, so they aren't transition levels. The nearest atoms needn't all be bonded.", "host_band_edges_on_r²SCAN+rVV10's_structure_with_the_mean_potentials_aligned": {"r²SCAN+rVV10": {"valence_band_top_eV": 0.0, "conduction_band_bottom_eV": 0.86}, "HSE06": {"valence_band_top_eV": -0.25, "conduction_band_bottom_eV": 0.94}}, "host_static_permittivity_in_r²SCAN_principal_values": [8.9, 20.4, 20.4], "r²SCAN+rVV10": {"moments_and_shares": "within VASP's atomic spheres", "nearest_atoms_of_the_replaced_atom_Å": {"Te": [2.71, 2.71, 2.72, 2.72, 2.72, 2.72]}, "by_charge": {"0": {"is_settled": false, "no_atom_moved_in_this_functional": true, "nearest_atoms_Å": {"Te": [2.81, 2.81, 2.82, 2.83, 2.83, 2.83]}, "guest_off_its_site_Å": 0.01, "largest_move_of_a_host_atom_Å": 0.12, "the_cell's_moment_μB": 3, "moment_on_the_guest_μB": 0.13, "highest_filled_orbital": {"eV": -0.11, "percent_on_the_guest": 4}, "lowest_empty_orbital": {"eV": 0.19, "percent_on_the_guest": 5}}, "-1": {"no_atom_moved_in_this_functional": true, "nearest_atoms_Å": {"Te": [2.81, 2.81, 2.83, 2.83, 2.83, 2.83]}, "guest_off_its_site_Å": 0.02, "largest_move_of_a_host_atom_Å": 0.13, "the_cell's_moment_μB": 2, "moment_on_the_guest_μB": 0.08, "highest_filled_orbital": {"eV": 0.19, "percent_on_the_guest": 5}, "lowest_empty_orbital": {"eV": 0.49, "percent_on_the_guest": 7}}, "-2": {"no_atom_moved_in_this_functional": true, "nearest_atoms_Å": {"Te": [2.82, 2.82, 2.82, 2.82, 2.82, 2.82]}, "guest_off_its_site_Å": 0.04, "largest_move_of_a_host_atom_Å": 0.12, "the_cell's_moment_μB": 1, "moment_on_the_guest_μB": 0.04, "highest_filled_orbital": {"eV": 0.47, "percent_on_the_guest": 7}, "lowest_empty_orbital": {"eV": 0.73, "percent_on_the_guest": 7}}, "-3": {"no_atom_moved_in_this_functional": true, "nearest_atoms_Å": {"Te": [2.8, 2.81, 2.82, 2.82, 2.82, 2.83]}, "guest_off_its_site_Å": 0.01, "largest_move_of_a_host_atom_Å": 0.11, "the_cell's_moment_μB": 0, "highest_filled_orbital": {"eV": 0.65, "percent_on_the_guest": 6}, "lowest_empty_orbital": {"eV": 1.06, "percent_on_the_guest": 0}}}}, "HSE06": {"moments_and_shares": "Hirshfeld's and Voronoi's, in our DFT code", "nearest_atoms_of_the_replaced_atom_Å": {"Te": [2.7, 2.7, 2.71, 2.71, 2.71, 2.71]}, "by_charge": {"0": {"nearest_atoms_Å": {"Te": [2.81, 2.81, 2.83, 2.83, 2.83, 2.83]}, "guest_off_its_site_Å": 0.01, "largest_move_of_a_host_atom_Å": 0.14, "the_cell's_moment_μB": 3, "moment_on_the_guest_μB": 0.15, "highest_filled_orbital": {"eV": -0.16, "percent_on_the_guest": 1}, "lowest_empty_orbital": {"eV": 0.52, "percent_on_the_guest": 6}}, "-1": {"nearest_atoms_Å": {"Te": [2.81, 2.81, 2.82, 2.82, 2.83, 2.83]}, "guest_off_its_site_Å": 0.04, "largest_move_of_a_host_atom_Å": 0.15, "the_cell's_moment_μB": 2, "moment_on_the_guest_μB": 0.1, "highest_filled_orbital": {"eV": 0.11, "percent_on_the_guest": 5}, "lowest_empty_orbital": {"eV": 0.89, "percent_on_the_guest": 7}}, "-2": {"nearest_atoms_Å": {"Te": [2.81, 2.81, 2.81, 2.81, 2.82, 2.82]}, "guest_off_its_site_Å": 0.05, "largest_move_of_a_host_atom_Å": 0.13, "the_cell's_moment_μB": 1, "moment_on_the_guest_μB": 0.05, "highest_filled_orbital": {"eV": 0.46, "percent_on_the_guest": 7}, "lowest_empty_orbital": {"eV": 1.21, "percent_on_the_guest": 7}}, "-3": {"nearest_atoms_Å": {"Te": [2.8, 2.8, 2.81, 2.81, 2.82, 2.82]}, "guest_off_its_site_Å": 0.01, "largest_move_of_a_host_atom_Å": 0.11, "the_cell's_moment_μB": 0, "highest_filled_orbital": {"eV": 0.72, "percent_on_the_guest": 7}, "lowest_empty_orbital": {"eV": 1.39, "percent_on_the_guest": 0}}}}, "DD-RSH-CAM": {"moments_and_shares": "Hirshfeld's and Voronoi's, in our DFT code", "nearest_atoms_of_the_replaced_atom_Å": {"Te": [2.7, 2.7, 2.71, 2.71, 2.71, 2.71]}, "by_charge": {"0": {"nearest_atoms_Å": {"Te": [2.82, 2.82, 2.83, 2.83, 2.84, 2.84]}, "guest_off_its_site_Å": 0.02, "largest_move_of_a_host_atom_Å": 0.14, "the_cell's_moment_μB": 3, "moment_on_the_guest_μB": 0.14, "highest_filled_orbital": {"eV": -0.12, "percent_on_the_guest": 1}, "lowest_empty_orbital": {"eV": 0.52, "percent_on_the_guest": 6}}, "-1": {"nearest_atoms_Å": {"Te": [2.81, 2.81, 2.82, 2.83, 2.84, 2.84]}, "guest_off_its_site_Å": 0.04, "largest_move_of_a_host_atom_Å": 0.15, "the_cell's_moment_μB": 2, "moment_on_the_guest_μB": 0.09, "highest_filled_orbital": {"eV": 0.1, "percent_on_the_guest": 6}, "lowest_empty_orbital": {"eV": 0.85, "percent_on_the_guest": 7}}, "-2": {"nearest_atoms_Å": {"Te": [2.82, 2.82, 2.82, 2.82, 2.82, 2.82]}, "guest_off_its_site_Å": 0.04, "largest_move_of_a_host_atom_Å": 0.13, "the_cell's_moment_μB": 1, "moment_on_the_guest_μB": 0.04, "highest_filled_orbital": {"eV": 0.43, "percent_on_the_guest": 6}, "lowest_empty_orbital": {"eV": 1.16, "percent_on_the_guest": 7}}, "-3": {"nearest_atoms_Å": {"Te": [2.81, 2.81, 2.82, 2.82, 2.82, 2.82]}, "guest_off_its_site_Å": 0.01, "largest_move_of_a_host_atom_Å": 0.12, "the_cell's_moment_μB": 0, "highest_filled_orbital": {"eV": 0.66, "percent_on_the_guest": 7}, "lowest_empty_orbital": {"eV": 1.34, "percent_on_the_guest": 0}}}}}, "structure": {"host": {"relaxed_in": "r²SCAN+rVV10", "relaxed_by": "our DFT code", "cell": {"a": 3.542, "c": 14.181}, "sites": [["Mo", "2c", "1/3", "2/3", 0.25], ["Te", "4f", "1/3", "2/3", 0.6235]], "starting_structure": "a measured one from the Crystallography Open Database"}, "defect_in_r²SCAN+rVV10": {"supercell_vectors_Å": [[10.627, 0.0, 0.0], [5.313, 9.203, 0.0], [0.0, 0.0, 14.181]], "the_16_nearest_atoms_from_the_guest_by_charge_Å": {"0, not settled": [["Te", -1.84, -1.06, -1.84], ["Te", -1.84, -1.07, 1.84], ["Te", 1.85, -1.08, -1.84], ["Te", -0.01, 2.15, 1.84], ["Te", 1.85, -1.09, 1.84], ["Te", -0.01, 2.15, -1.84], ["Mo", 3.61, -0.07, 0.0], ["Mo", 1.75, 3.15, 0.0], ["Mo", -3.62, -0.04, 0.0], ["Mo", -1.84, -3.12, 0.0], ["Mo", -1.78, 3.16, 0.0], ["Mo", 1.85, -3.13, 0.0], ["Te", 3.52, 2.03, 1.76], ["Te", 3.51, 2.03, -1.76], ["Te", -3.53, 2.04, 1.77], ["Te", -3.53, 2.04, -1.77]], "-1": [["Te", -1.85, -1.07, 1.83], ["Te", -1.85, -1.07, -1.83], ["Te", 1.86, -1.09, -1.83], ["Te", 1.86, -1.09, 1.83], ["Te", -0.02, 2.16, 1.83], ["Te", -0.02, 2.16, -1.83], ["Mo", -3.63, -0.04, 0.0], ["Mo", -1.85, -3.12, 0.0], ["Mo", 3.63, -0.09, 0.0], ["Mo", 1.74, 3.19, 0.0], ["Mo", -1.81, 3.16, 0.0], ["Mo", 1.85, -3.15, 0.0], ["Te", 3.49, 2.02, 1.75], ["Te", 3.49, 2.02, -1.75], ["Te", -0.01, -4.08, -1.77], ["Te", -0.01, -4.08, 1.77]], "-2": [["Te", -1.86, -1.07, 1.82], ["Te", -1.86, -1.07, -1.82], ["Te", 1.83, -1.1, -1.84], ["Te", 1.83, -1.1, 1.84], ["Te", -0.04, 2.13, 1.85], ["Te", -0.04, 2.13, -1.85], ["Mo", 1.7, 3.15, 0.0], ["Mo", 3.58, -0.09, 0.0], ["Mo", -1.83, 3.14, 0.0], ["Mo", 1.82, -3.16, 0.0], ["Mo", -3.65, -0.05, 0.0], ["Mo", -1.88, -3.13, 0.0], ["Te", 3.48, 2.01, -1.74], ["Te", 3.48, 2.01, 1.74], ["Te", -0.03, -4.09, -1.76], ["Te", -0.03, -4.09, 1.77]], "-3": [["Te", -1.84, -1.06, 1.83], ["Te", -1.84, -1.06, -1.84], ["Te", 1.85, -1.07, 1.84], ["Te", 1.84, -1.07, -1.85], ["Te", 0.0, 2.14, 1.84], ["Te", -0.01, 2.14, -1.85], ["Mo", 1.82, -3.09, 0.0], ["Mo", -1.76, 3.12, 0.0], ["Mo", 1.73, 3.17, 0.0], ["Mo", 3.61, -0.08, 0.0], ["Mo", -1.83, -3.12, 0.0], ["Mo", -3.62, -0.03, -0.01], ["Te", 3.51, 2.03, 1.73], ["Te", 3.51, 2.03, -1.74], ["Te", -3.53, 2.04, 1.76], ["Te", 0.0, -4.08, 1.77]]}}}, "notes": {"on all the methods": ["Charges from +3 to −3 were calculated, in a supercell of 54 atoms whose images lie 10.6 Å apart. There, at one mean-value k-point, away from Γ, VASP relaxed 52 defect structures with PBEsol, and then, with r²SCAN+rVV10, the best at each charge that the defect held. A relaxation stops, often at its first step in the second functional, once it is predicted to gain under 4 meV more in the first or 8 meV in the second (16 after its first step), and that gain is counted. One that runs out of steps may have up to 50 meV left. The size correction (after Kumagai and Oba) uses a static permittivity of 9 to 20 by axis. That correction takes the crystal as uniform, and served for the search's comparisons of sites, structures and spins in PBEsol and r²SCAN+rVV10, and for relaxation energies. For the formation energies and levels it was then replaced, in each functional and supercell, by a like correction for a Gaussian charge in a stack of dielectric slabs, one for each layer, with 0.5 Å of vacuum between them and the same overall permittivities. That includes a dipole across the nearest gap between layers, whose size was matched to the far atoms' potentials. None of the tests against measurements used the slabs. Of the structures in PBEsol, 16 began from random distortions, at charges of 0, −1, −2 and −3. Where PBEsol left other forms near the best there, the lowest few were relaxed in r²SCAN+rVV10 too. That stage found no clearly lower state that is counted.", "Only the nearest neighbours are listed, so longer bonds may be left out.", "Every value leaves out spin–orbit coupling, which in r²SCAN+rVV10 hardly changes the host's gap.", "The host was relaxed with its symmetry kept. On a coarser k-mesh that both codes took, VASP's gap with the supercell's PAW files differs from our DFT code's in HSE06 by −0.004 eV (−0.3%), and in DD-RSH-CAM by +0.008 eV (+0.7%).", "DD-RSH-CAM's share of exact exchange comes from the electronic permittivity in r²SCAN, and wasn't made self-consistent. Fitted to the screening in the random-phase approximation on r²SCAN's bands, its inverse range is 1.32 Å⁻¹.", "The search can still miss a lower structure. In 91 settled defects of a random sample, twelve further random starting structures at each charge that they held lowered the least energy at some Fermi level by over 0.1 eV in 11, in r²SCAN's first supercell. The median of those falls was 0.4 eV (17% of the gap), and the largest 1.9 eV. Counting unstable charges too, 27 of 424 states fell by over 0.1 eV. This record's values include no such further random structures.", "To scale any error here, 0.1 eV is 8.4% of this crystal's gap in HSE06. The tests and other runs of ours that the methods' notes cite mostly used earlier builds of the programs."], "on r²SCAN+rVV10": ["Aligned by the mean electrostatic potential, HSE06's valence-band top lies 0.25 eV below r²SCAN+rVV10's, and its conduction-band bottom 0.08 eV above r²SCAN+rVV10's, whose gap is 0.86 eV with the supercell's settings. Unless it is said below, a deep level stays put while those edges move, so its depth changes by that edge's shift.", "With r²SCAN+rVV10, VASP also relaxed the states that are stable or nearly so in a larger supercell, of 114 atoms whose images lie 15.4 Å apart, and corrected them likewise. That changed their energies by −0.11 eV at 0, −0.10 eV at −1, −0.14 eV at −2 and −0.19 eV at −3. In that cell they and the perfect crystal were last relaxed with four k-points in place of one, which by itself changed their energies by up to 0.01 eV. The results include those changes, while the structures and the relaxation that follows a capture are the first cell's. Any other charge takes the change of the nearest one that was repeated. Counting from the valence-band top, the first cell alone gave (0/−1) at 0.47 eV; (−1/−2) at 0.80 eV; (−2/−3) at 1.06 eV.", "At a charge of −1, with two unpaired electrons and 70% of the atoms' spin on four Mo, it has 6 Te at 2.82 Å, where Mo had 6 Te at 2.72 Å. At a charge of 0, with three unpaired electrons and 83% of the atoms' spin on six Mo, it has 6 Te at 2.82 Å, where Mo had 6 Te at 2.72 Å. At a charge of −2, with one unpaired electron and 62% of the atoms' spin on two Mo, it has 6 Te at 2.82 Å, where Mo had 6 Te at 2.72 Å. At a charge of −3, it has 6 Te at 2.80 to 2.83 Å, where Mo had 6 Te at 2.72 Å.", "At a charge of 0 the defect can capture an electron from the conduction-band bottom, which frees 0.71 eV. The atoms then move, by 0.9 amu^½ Å in mass-weighted distance, and give 0.03 eV to phonons, so the emission peaks at 0.68 eV. They relax too little within the cell for the phonons' energy to be told from noise, but by a classical estimate the band is 0.09 eV wide at half its height at 300 K. As it came, that energy is 22 meV, for a Huang–Rhys factor of 1.3, which is only for information. The two states' parabolas cross 4.1 eV up, which is the classical barrier to capture without light. Any error in HSE06's gap passes into these energies. With so little relaxation the barrier can't be told from noise either. In our tests of an earlier version of this method in GaN, emission peaks were 0.15 to 0.9 eV too low, or 4 to 26% of its gap.", "Each layer's mean position in its plane was held, since in a supercell one defect can make whole layers slide, as it couldn't in a large crystal. Where Sc has a partly filled d or f shell, its levels are less sure, since r²SCAN misplaces such a shell. The spin isn't settled, since in the first supercell, with one unpaired electron the charge of 0 lies only about 0.07 eV higher than with three. That near the conduction-band bottom, and at so high a charge, (−2/−3) may not lie in the gap at all, given the error of the correction for the cell's size.", "These further numbers aren't settled. At a charge of −2 the search for a trapped hole found one that is bound by 0.76 eV, but only 20% of it lies on its leading atom. The distortion that traps the hole costs 0.09 eV, so that its light would peak at 0.34 eV.", "The chemical potentials rest on energies at 0 K in r²SCAN+rVV10, by our DFT code, of the elements, the host and any competing phases, each relaxed within its symmetry and searched for lower magnetic states in small cells. Those phases were picked from lists of known and predicted crystals by earlier calculations and learned potentials' estimates, so one may have been missed. Unmeasured cells that seem to be only the host with a little of the guest weren't counted."], "on HSE06": ["Our DFT code then relaxed the perfect cell and five of the defect's structures in HSE06, on the same lattice but without dispersion forces. The perfect cell's atoms moved by up to 0.02 Å, which gained 0.13 eV, and the defect's structures were given the same moves beforehand. The valence-band top and the gap of 1.21 eV are HSE06's by our DFT code for the crystal's own cell, whose atoms were relaxed likewise, but on a k-mesh and with its symmetry kept. That widened the gap by 0.02 eV.", "At each structure's end our DFT code searched for a lower electronic state, with the net spin free. The atoms were held in that search, so it can miss a state that is lower only once they have moved. At a charge of −3 that search didn't finish.", "With r²SCAN+rVV10, VASP also relaxed the states that are stable or nearly so in a larger supercell, of 114 atoms whose images lie 15.4 Å apart, and corrected them likewise. That changed their energies by −0.11 eV at 0, −0.10 eV at −1, −0.14 eV at −2 and −0.19 eV at −3. In that cell they and the perfect crystal were last relaxed with four k-points in place of one, which by itself changed their energies by up to 0.01 eV. HSE06 wasn't run in that cell, and its energies at those charges are given the same changes. Any other charge takes the change of the nearest one that was repeated.", "As the Fermi level rises through the gap, the defect's charge goes from 0 to −1, then −2, then −3. (0/−1) lies 0.37 eV above the valence-band top and 0.84 eV below the conduction-band bottom. (−1/−2) lies 0.64 eV above the valence-band top and 0.57 eV below the conduction-band bottom. (−2/−3) lies 0.96 eV above the valence-band top and 0.24 eV below the conduction-band bottom. No positive state was found to be stable in the gap.", "Counting from the valence-band top, the study from r²SCAN+rVV10's energies, in HSE06's gap of 1.19 eV on r²SCAN's structure, has (0/−1) at 0.48 eV; (−1/−2) at 0.75 eV; (−2/−3) at 1.01 eV.", "At a charge of −1, with two unpaired electrons and 80% of the atoms' spin on six Mo, it has 6 Te at 2.81 to 2.83 Å, where Mo had 6 Te at 2.71 Å. At a charge of 0, with three unpaired electrons and 87% of the atoms' spin on seven Mo, it has 6 Te at 2.82 Å, where Mo had 6 Te at 2.71 Å. At a charge of −2, with one unpaired electron and 81% of the atoms' spin on five Mo, it has 6 Te at 2.81 Å, where Mo had 6 Te at 2.71 Å. At a charge of −3, it has 6 Te at 2.81 Å, where Mo had 6 Te at 2.71 Å.", "The defect's own relaxation in HSE06 gained 0.01 eV at 0, 0.01 eV at −1, 0.01 eV at −2 and 0.01 eV at −3.", "At a charge of 0 the defect can capture an electron from the conduction-band bottom, which frees 0.84 eV. The atoms then move, by 0.9 amu^½ Å in mass-weighted distance, and give 0.03 eV to phonons, so the emission peaks at 0.80 eV. They relax too little within the cell for the phonons' energy to be told from noise, but by a classical estimate the band is 0.10 eV wide at half its height at 300 K. As it came, that energy is 23 meV, for a Huang–Rhys factor of 1.5, which is only for information. The two states' parabolas cross 4.6 eV up, which is the classical barrier to capture without light. Any error in HSE06's gap passes into these energies. With so little relaxation the barrier can't be told from noise either. This hybrid's light, as it's calculated here, wasn't checked against measurement.", "Each layer's mean position in its plane was held, since in a supercell one defect can make whole layers slide, as it couldn't in a large crystal. Where Sc has a partly filled d or f shell, its levels are less sure, since its starting structures and spins come from semilocal functionals, and a hybrid too can misplace such a shell. That near the conduction-band bottom, and at so high a charge, (−2/−3) may not lie in the gap at all, given the error of the correction for the cell's size."], "on DD-RSH-CAM": ["Our DFT code then relaxed the perfect cell and five of the defect's structures in DD-RSH-CAM, on the same lattice but without dispersion forces. The perfect cell's atoms moved by up to 0.02 Å, which gained 0.09 eV, and the defect's structures were given the same moves beforehand. The valence-band top and the gap of 1.14 eV are DD-RSH-CAM's by our DFT code for the crystal's own cell, whose atoms were relaxed likewise, but on a k-mesh and with its symmetry kept. That widened the gap by 0.01 eV. DD-RSH-CAM's share of exact exchange falls from 100% at short range to 6% at long range, which is the inverse of the crystal's electronic permittivity, and is half way between at 0.4 Å. Where a band edge is made of d levels whose shell isn't full, DD-RSH-CAM's gap can be far too wide: by 1 to 3 eV in the monoxides from MnO to NiO (Liu et al., 2020, J. Phys.: Condens. Matter 32, 015502). In our tests it is 0.7 eV too wide in TiO₂, whose shell is empty, and in LiCoO₂, whose cobalt has no moment, it is 6.5 eV where HSE06 gives 4.2.", "At each structure's end our DFT code searched for a lower electronic state, with the net spin free. The atoms were held in that search, so it can miss a state that is lower only once they have moved. At a charge of −3 it found a state 0.05 eV lower, with a net moment of 0.0 μB, which isn't counted, since the host's atoms take moments in it.", "With r²SCAN+rVV10, VASP also relaxed the states that are stable or nearly so in a larger supercell, of 114 atoms whose images lie 15.4 Å apart, and corrected them likewise. That changed their energies by −0.11 eV at 0, −0.10 eV at −1, −0.14 eV at −2 and −0.19 eV at −3. In that cell they and the perfect crystal were last relaxed with four k-points in place of one, which by itself changed their energies by up to 0.01 eV. DD-RSH-CAM wasn't run in that cell, and its energies at those charges are given the same changes. Any other charge takes the change of the nearest one that was repeated.", "As the Fermi level rises through the gap, the defect's charge goes from 0 to −1, then −2, then −3. (0/−1) lies 0.37 eV above the valence-band top and 0.77 eV below the conduction-band bottom. (−1/−2) lies 0.62 eV above the valence-band top and 0.52 eV below the conduction-band bottom. (−2/−3) lies 0.99 eV above the valence-band top and 0.15 eV below the conduction-band bottom. No positive state was found to be stable in the gap.", "Counting from the valence-band top, the study from r²SCAN+rVV10's energies, in HSE06's gap of 1.2 eV, has (0/−1) at 0.48 eV; (−1/−2) at 0.75 eV; (−2/−3) at 1.01 eV. That puts (0/−1) 0.71 eV, (−1/−2) 0.43 eV and (−2/−3) 0.18 eV below HSE06's conduction-band bottom.", "At a charge of −1, with two unpaired electrons and 88% of the atoms' spin on seven Mo, it has 6 Te at 2.81 to 2.84 Å, where Mo had 6 Te at 2.71 Å. At a charge of 0, with three unpaired electrons and 88% of the atoms' spin on seven Mo, it has 6 Te at 2.83 Å, where Mo had 6 Te at 2.71 Å. At a charge of −2, with one unpaired electron and 87% of the atoms' spin on six Mo, it has 6 Te at 2.82 Å, where Mo had 6 Te at 2.71 Å. At a charge of −3, it has 6 Te at 2.82 Å, where Mo had 6 Te at 2.71 Å.", "The defect's own relaxation in DD-RSH-CAM gained 0.01 eV at 0, 0.01 eV at −1, 0.02 eV at −2 and 0.01 eV at −3.", "At a charge of 0 the defect can capture an electron from the conduction-band bottom, which frees 0.77 eV. The atoms then move, by 0.9 amu^½ Å in mass-weighted distance, and give 0.03 eV to phonons, so the emission peaks at 0.74 eV. They relax too little within the cell for the phonons' energy to be told from noise, but by a classical estimate the band is 0.10 eV wide at half its height at 300 K. As it came, that energy is 22 meV, for a Huang–Rhys factor of 1.5, which is only for information. The two states' parabolas cross 4.1 eV up, which is the classical barrier to capture without light. Any error in DD-RSH-CAM's gap passes into these energies. With so little relaxation the barrier can't be told from noise either. This hybrid's light, as it's calculated here, wasn't checked against measurement.", "Each layer's mean position in its plane was held, since in a supercell one defect can make whole layers slide, as it couldn't in a large crystal. Where Sc has a partly filled d or f shell, its levels are less sure, since its starting structures and spins come from semilocal functionals, and a hybrid too can misplace such a shell. That near the conduction-band bottom, and at so high a charge, (−2/−3) may not lie in the gap at all, given the error of the correction for the cell's size."]}, "run_times": ["HSE06 single point, with a search for lower states, in our DFT code, 2 runs (54 atoms): 388 to 727 s each on 8 vCPUs (AMD EPYC).", "HSE06 relaxation, with a search for lower states, in our DFT code, 6 runs (54 atoms): 198 to 9,417 s each on 8 vCPUs (AMD EPYC, Intel Xeon).", "HSE06 band edges of the host in our DFT code (6 atoms): 5 s on 16 vCPUs (AMD EPYC).", "HSE06 relaxation of the host's own cell in our DFT code (6 atoms): 12 s on 8 vCPUs (AMD EPYC).", "HSE06 band edges of the host in our DFT code (6 atoms): 23 s on 8 vCPUs (Intel Xeon).", "DD-RSH-CAM single point, with a search for lower states, in our DFT code, 2 runs (54 atoms): 519 to 1,436 s each on 8 vCPUs (AMD EPYC).", "DD-RSH-CAM relaxation, with a search for lower states, in our DFT code, 6 runs (54 atoms): 305 to 10,394 s each on 8 vCPUs (AMD EPYC, Intel Xeon).", "DD-RSH-CAM band edges of the host in our DFT code (6 atoms): 8 s on 16 vCPUs (AMD EPYC).", "DD-RSH-CAM relaxation of the host's own cell in our DFT code (6 atoms): 12 s on 8 vCPUs (AMD EPYC).", "DD-RSH-CAM band edges of the host in our DFT code (6 atoms): 22 s on 8 vCPUs (Intel Xeon).", "HSE06 single point of a reference in our DFT code, 2 runs (1 to 2 atoms): 11 to 18 s each on 8 vCPUs (AMD EPYC).", "r²SCAN+rVV10 single point, with a search for lower states, in our DFT code, 5 runs (54 atoms): 200 to 893 s each on 8 vCPUs (AMD EPYC, Intel Xeon).", "r²SCAN+rVV10 single point of a reference in our DFT code, 2 runs (1 to 2 atoms): 4 to 8 s each on 8 vCPUs (AMD EPYC).", "G₀W₀ of the host in our DFT code (6 atoms): 19 s on 16 vCPUs (AMD EPYC).", "G₀W₀ of a doped supercell in our DFT code (54 atoms): 94 s on 16 vCPUs (AMD EPYC)."]}